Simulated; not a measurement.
{"formula": "PdAu2Sb6", "space_group": "P-31m", "property": "relaxed structure and formation energy", "method": {"name": "r²SCAN+rVV10", "program": "dft"}, "notes": ["A learned potential took the relaxation's first steps, and DFT finished it. No distortion of lower symmetry was looked for, except any that an order of spins or orbitals brings, so the crystal may be unstable against one.", "The values with spin–orbit coupling rest on a further run, with no atom moved. All the others leave it out.", "The hull is built from a list of measured and predicted phases of these elements, in the same method. Most of those were relaxed by a learned potential and then loosely by DFT, which in a few left the potential's cell as it was.", "In our tests the cohesive energies of 22 transition metals missed by 0.4 eV per atom on average, and a compound carries its elements' errors in proportion.", "The states at the Fermi level are averaged over about 0.1 eV.", "The formation energy is relative to fcc Pd (ferromagnetic in r²SCAN+rVV10, unlike the real metal; the moments lower that metal by about 10 meV per Pd atom), fcc Au and rhombohedral Sb.", "Our list of phases has no other structure of this formula, so none was compared."], "structure": {"cell": {"a": 7, "c": 5.388}, "sites": [["Pd", "1a", 0, 0, 0], ["Au", "2d", "1/3", "2/3", 0.5], ["Sb", "6k", 0.3574, 0, 0.2027]], "relaxed_in": "r²SCAN+rVV10", "before_relaxation": {"source": "a calculated one from the Alexandria database", "space_group": "P-31m", "cell": {"a": 7.062, "c": 5.518}, "sites": [["Pd", "1a", 0, 0, 0], ["Au", "2d", "1/3", "2/3", 0.5], ["Sb", "6k", 0.3585, 0, 0.1997]]}}, "values": {"formation_energy_eV_per_atom": -0.09, "energy_above_hull_meV_per_atom": 68, "cohesive_energy_eV_per_atom": 3.29, "band_gap_eV": 0.0, "states_at_fermi_level_per_eV_per_atom": 0.37, "unenhanced_sommerfeld_coefficient_mJ_per_K2_per_mol_of_atoms": 0.87, "density_g_per_cm3": 8.94, "volume_Å3_per_atom": 25.4, "magnetic_order": "none", "formation_energy_with_spin_orbit_eV_per_atom": -0.098, "band_gap_with_spin_orbit_eV": 0.0, "states_at_fermi_level_with_spin_orbit_per_eV_per_atom": 0.37, "dimensions_of_bonding": 3, "is_polar": false, "nearest_neighbours_Å": {"Pd–Sb": 2.73, "Au–Sb": 2.77}, "neighbours": {"Pd": "6 Sb at 2.73 Å", "Au": "6 Sb at 2.77 Å [octahedron, angles 86 to 95°]", "Sb": "1 Pd at 2.73 Å, 2 Au at 2.77 Å and 1 Sb at 2.96 Å"}, "lowest_mixture_of_other_formulas": [{"formula": "PdAuSb4", "space_group": "P2_1/c", "share_of_atoms": 0.667, "formation_energy_eV_per_atom": -0.209, "structure_is_from": "Alexandria"}, {"formula": "AuSb2", "space_group": "Pa-3", "share_of_atoms": 0.333, "formation_energy_eV_per_atom": -0.055, "structure_is_from": "the Materials Project"}], "energy_above_that_mixture_meV_per_atom": 68}, "notes_on_the_results": {"notes": ["No lower state came from starting with parallel spins."], "on_the_method": {"known_error": "On compounds with a large volume per atom in our tests, it missed measured formation enthalpies by 0.06 eV per atom and volumes by 1.7% on average. Its competing phases and elements may have used any of our builds. Put on one zero, their energies agreed within 0.13 meV per atom in nine of ten, but about one magnetic run in fifty ended in another state."}}, "run_times": {"relaxation_and_ground_state": ["The learned potential PET-MAD, first guess at the structure, which DFT may not use (9 atoms): 15 s on 4 vCPUs (AMD EPYC).", "r²SCAN+rVV10 single point, 5 runs (9 atoms): from 8 s (175 k-points, light settings) to 20 s (441 k-points) on 4 vCPUs (AMD EPYC), summing to 74 s.", "r²SCAN+rVV10 relaxation, 2 runs (9 atoms): 11 s (162 k-points, 5 steps) and 14 s (441 k-points, 6 steps) on 16 vCPUs (AMD EPYC).", "r²SCAN+rVV10 single point with band energies (9 atoms, 288 k-points, bands at 138 k-points): 9 s on 16 vCPUs (AMD EPYC).", "r²SCAN+rVV10 single point with density of states (9 atoms, 96 k-points, 768-point k-mesh for the density of states): 9 s on 16 vCPUs (AMD EPYC).", "r²SCAN+rVV10+SOC single point with density of states (9 atoms, 96 k-points, 768-point k-mesh for the density of states): 22 s on 16 vCPUs (AMD EPYC).", "Together these used 23 vCPU-minutes."]}}